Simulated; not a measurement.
{"material": "amorphous W₃₃Te₆₇ oxide", "family": "optical oxide films and glasses", "design": {"base": "Te", "second": "W", "second_percent": 33, "third": null, "third_percent": 0, "fourth": null, "fourth_percent": 0}, "nominal_atomic_percent": {"O": 69.97, "Te": 20.12, "W": 9.91}, "method": "One cell of this glass, which learned potentials quenched from the melt and DFT then relaxed. One cell's values scatter about the glass's. Springs kept the hot anions from pairing. So fast a quench leaves more disorder than a real glass has, and the composition may really crystallise or unmix. VASP then calculated the cells in r²SCAN+rVV10 at one k-point, without spin. A cell counts as relaxed if no force is over 0.15 eV/Å. A learned potential proposes how the ions follow a strain or a field, and directions in which it slides are pinned. That can leave one cell's modulus a fifth too high. The moduli are Voigt's averages, an upper bound. Neighbours are counted within 1.32 times the cation's usual distance to its three nearest anions, and their means are over the cations. The mean bond length averages each kind of bond's median. The formation energy is from the elements' crystals and molecules, whose runs had their own cutoff and k-meshes, with no correction. The electrons' responses are plain r²SCAN's. The spectrum is of independent electrons on a finer mesh, with the empty bands raised by HSE06's shift. Tauc's line is fitted where α is 30,000 to 200,000 per cm, and no gap is given where it ends well below the cells' lowest transitions. The index is at 633 nm, from ε∞ in a finite field, with that spectrum's dispersion.", "check_against_measurements": {"summary": "Against measurements on dense films and bulk glasses of oxides and oxynitrides, this method's mean error, and its root-mean-square error in a change, were: density 1% low and 5% (45 cases); Young's modulus 18% low and 21% (29 cases); index 1% high and 3% (34 cases); dielectric constant κ 3% low and 37% (76 cases); Tauc gap 13% low and 23% (31 cases, and 1 with no value). Over amorphous materials of all sorts, they were 1% high and 2% for 50 bond lengths, and 1% high and 13% for 53 coordination numbers. No formation energy or thermal conductivity was compared.", "properties": {"density": {"bar": "met", "least_change_taken_as_resolved": "12%"}, "Young's modulus": {"bar": "missed, with an error in a change of 21% (23% among films), against a bar of 11% and 64% for predicting no change", "least_change_taken_as_resolved": "26%"}, "refractive index": {"bar": "missed, with an error in a change of 4.1% among films, against a bar of 3.5% and 19% for predicting no change", "least_change_taken_as_resolved": "7%"}, "dielectric constant κ": {"bar": "missed, with an error in a change of 37% (45% among films), against a bar of 15% and 90% for predicting no change", "least_change_taken_as_resolved": "57%"}, "Tauc gap": {"bar": "missed, with an error in a change of 23%, against a bar of 9% and 39% for predicting no change", "least_change_taken_as_resolved": "26%"}, "mean bond length": {"bar": "missed, with an error in a change of 2.7% among films, against a bar of 2% and 22% for predicting no change", "least_change_taken_as_resolved": "4%"}, "mean coordination number": {"bar": "missed, with an error in a change of 13% (15% among films), against a bar of 10% and 69% for predicting no change", "least_change_taken_as_resolved": "17%"}}}, "atoms_in_the_cell": {"O": 70, "Te": 20, "W": 10}, "density_g_per_cm3": 5.866, "youngs_modulus_gpa": 45.377, "mean_coordination": 4.533, "mean_bond_length_angstrom": 1.941, "formation_energy_ev_per_atom": -1.53, "static_dielectric_constant": 23.482, "refractive_index": 2.133, "tauc_gap_ev": 3.473, "bulk_modulus_gpa": 29.505, "shear_modulus_gpa": 18.243, "electronic_dielectric_constant": 4.275, "hse06_gap_between_levels_at_gamma_ev": 3.338, "failures": [], "structure_from_the_learned_potential": {"cubic_cell_side_angstrom": 11.551, "positions_angstrom": {"O": [[3.35, 7.306, 7.674], [2.756, 0.486, 3.379], [2.274, 6.469, 2.739], [6.121, 3.231, 9.292], [0.777, 8.327, 3.543], [11.428, 10.115, 6.922], [6.404, 6.923, 3.84], [1.515, 11.367, 0.959], [11.109, 6.199, 2.415], [1.905, 4.097, 9.597], [0.475, 3.786, 4.762], [0.262, 1.098, 5.439], [6.448, 0.388, 7.944], [2.123, 3.735, 6.683], [7.902, 0.599, 10.051], [8.124, 0.079, 4.542], [10.92, 3.643, 7.296], [6.034, 9.476, 4.062], [7.612, 2.011, 6.189], [2.081, 8.844, 5.793], [10.486, 3.621, 1.131], [10.761, 8.215, 9.506], [8.059, 4.517, 5.2], [3.404, 3.577, 3.983], [6.2, 1.164, 2.304], [6.631, 7.454, 10.772], [7.439, 9.942, 6.458], [10.431, 11.261, 2.895], [7.856, 10.751, 2.113], [1.649, 6.147, 5.329], [4.552, 9.569, 6.526], [11.005, 8.161, 0.811], [3.933, 8.047, 4.11], [1.287, 2.674, 0.148], [4.099, 4.891, 8.472], [4.717, 2.934, 6.641], [9.156, 0.039, 7.008], [2.421, 11.452, 6.849], [7.616, 3.617, 2.388], [0.524, 2.069, 2.69], [9.668, 9.537, 5.07], [3.952, 8.141, 10.78], [5.505, 0.212, 5.367], [6.164, 11.203, 11.498], [10.573, 5.898, 5.808], [6.452, 5.053, 0.195], [6.155, 2.87, 4.237], [1.193, 6.022, 0.211], [10.627, 1.39, 10.782], [4.566, 10.759, 9.465], [5.231, 5.631, 5.836], [4.841, 6.744, 1.478], [1.654, 9.54, 10.101], [0.995, 5.834, 7.819], [6.465, 2.495, 0.227], [3.72, 4.486, 0.141], [3.412, 1.974, 1.166], [8.954, 9.283, 11.427], [4.518, 9.46, 1.965], [7.023, 9.479, 9.141], [7.78, 5.328, 9.478], [7.001, 8.376, 1.586], [1.98, 8.612, 1.093], [9.979, 10.744, 9.225], [9.262, 8.604, 2.798], [6.189, 6.925, 8.012], [8.846, 3.22, 10.616], [8.071, 6.922, 6.016], [9.912, 4.188, 3.553], [0.15, 1.114, 8.317]], "Te": [[2.915, 9.148, 7.491], [6.188, 7.331, 5.744], [4.934, 6.433, 11.15], [7.458, 0.727, 0.851], [9.029, 7.84, 1.074], [5.602, 4.457, 7.351], [3.037, 3.009, 10.819], [9.182, 5.977, 4.561], [9.622, 1.055, 9.066], [5.741, 3.075, 2.317], [8.124, 2.856, 4.214], [2.464, 5.909, 8.987], [10.976, 9.599, 10.651], [3.151, 2.597, 5.486], [4.414, 10.256, 4.67], [9.433, 9.665, 6.96], [7.636, 7.239, 9.159], [0.131, 4.051, 2.767], [2.973, 9.704, 11.439], [11.071, 3.274, 10.94]], "W": [[0.438, 4.618, 6.386], [6.303, 11.004, 9.558], [9.078, 10.409, 3.45], [7.171, 3.846, 10.573], [7.158, 0.253, 6.195], [5.547, 8.152, 2.541], [0.945, 7.084, 1.543], [1.979, 1.164, 1.982], [0.664, 0.206, 6.849], [2.106, 7.528, 4.361]]}}, "structure_relaxed_by_dft": {"cubic_cell_side_angstrom": 11.598, "positions_angstrom": {"O": [[3.276, 7.415, 7.659], [2.493, 0.312, 3.412], [2.299, 6.58, 2.811], [5.94, 3.284, 9.349], [0.749, 8.427, 3.577], [11.578, 10.338, 6.9], [6.438, 6.933, 3.85], [1.388, 11.433, 0.862], [11.193, 6.22, 2.421], [1.976, 4.035, 9.587], [0.829, 4.197, 4.382], [0.674, 1.359, 5.57], [6.52, 0.277, 8.061], [2.268, 3.735, 6.411], [7.901, 0.459, 10.241], [8.162, 0.114, 4.592], [11.006, 3.611, 6.707], [6.148, 9.481, 4.117], [7.749, 1.981, 6.428], [2.196, 9.121, 5.748], [10.381, 3.721, 0.947], [10.802, 8.205, 9.624], [8.23, 4.558, 5.15], [3.835, 3.076, 3.969], [5.936, 1.147, 2.393], [6.534, 7.442, 10.797], [7.602, 9.963, 6.562], [10.339, 11.392, 2.781], [7.731, 10.775, 2.199], [1.781, 6.391, 5.45], [4.617, 9.658, 6.556], [11.074, 8.238, 0.877], [3.99, 8.155, 4.076], [1.115, 2.71, 0.063], [4.113, 4.998, 8.387], [4.767, 2.9, 6.732], [9.274, 0.049, 7.016], [2.443, 0.198, 7.345], [7.663, 3.357, 2.441], [0.35, 2.093, 2.667], [9.767, 9.669, 5.041], [3.885, 8.117, 10.902], [5.607, 0.238, 5.448], [6.037, 11.24, 11.592], [10.744, 6.034, 5.659], [6.407, 5.047, 0.233], [6.387, 2.852, 4.461], [1.295, 6.16, 0.238], [10.511, 1.366, 10.856], [4.567, 10.612, 9.501], [5.358, 5.588, 5.84], [4.838, 6.782, 1.523], [1.658, 9.544, 10.153], [1.048, 5.626, 7.772], [6.352, 2.408, 0.173], [3.626, 4.446, 0.199], [3.176, 2.037, 1.317], [9.011, 9.319, 11.521], [4.665, 9.551, 1.963], [7.087, 9.445, 9.272], [7.679, 5.283, 9.525], [7.081, 8.331, 1.582], [2.001, 8.74, 1.173], [10.009, 10.759, 9.258], [9.296, 8.669, 2.816], [6.269, 6.92, 7.99], [8.728, 3.176, 10.6], [8.171, 6.967, 5.954], [10.032, 4.158, 3.488], [11.577, 1.325, 8.411]], "Te": [[2.963, 9.24, 7.518], [6.259, 7.309, 5.751], [4.891, 6.428, 11.255], [7.26, 0.759, 0.939], [9.116, 7.876, 1.106], [5.656, 4.443, 7.41], [2.954, 2.963, 10.964], [9.268, 6.061, 4.519], [9.501, 0.984, 9.171], [5.623, 3.041, 2.718], [8.37, 2.891, 4.187], [2.456, 5.835, 8.983], [11.008, 9.628, 10.706], [3.293, 2.354, 5.609], [4.572, 10.336, 4.712], [9.576, 9.729, 6.931], [7.626, 7.17, 9.247], [0.097, 4.096, 2.499], [2.976, 9.735, 11.465], [10.98, 3.23, 10.848]], "W": [[0.583, 4.701, 6.113], [6.297, 10.944, 9.658], [9.052, 10.487, 3.433], [7.037, 3.782, 10.67], [7.296, 0.275, 6.294], [5.607, 8.19, 2.547], [0.99, 7.184, 1.594], [1.782, 1.09, 2.03], [0.71, 0.415, 7.034], [2.148, 7.733, 4.39]]}}, "run_times": ["melt and quench on the learned potential PET-MAD-S 1.6 (with VASP's single points, to correct its pressure), 6 runs (100 to 103 atoms): 9,559 to 16,918 s each on 4 vCPUs (AMD EPYC).", "r²SCAN+rVV10 relaxation in VASP, 6 runs (100 to 103 atoms): 593 to 2,035 s each on 16 vCPUs (AMD EPYC, Intel Xeon).", "r²SCAN response to a field in VASP, 4 runs (100 atoms): 1,675 to 4,280 s each on 16 vCPUs (AMD EPYC, Intel Xeon).", "r²SCAN+rVV10 force constants in VASP, 4 runs (100 atoms): 651 to 1,000 s each on 16 vCPUs (AMD EPYC, Intel Xeon).", "r²SCAN+rVV10 elastic constants in VASP, 6 runs (100 to 103 atoms): 1,123 to 1,516 s each on 16 vCPUs (AMD EPYC).", "HSE06 levels in VASP, 4 runs (100 atoms): 287 to 549 s each on 16 vCPUs (AMD EPYC).", "r²SCAN optical spectrum in VASP, 4 runs (100 atoms): 862 to 1,295 s each on 16 vCPUs (AMD EPYC)."]}